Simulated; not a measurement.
{"formula": "LiBaInSb2", "space_group": "I-4m2", "property": "refractive index and optical absorption", "method": {"name": "r²SCAN+rVV10 by independent particles, moved to HSE06's gap, without excitons, local fields, phonons or spin–orbit coupling", "program": "dft", "known_error": "In our tests on 54 crystals with direct gaps over 1.2 eV, it missed the refractive index measured below the gap by 3% on average, while Abbe numbers were about a quarter too high, and absorption near the edge was often only half the measured."}, "notes": ["If p, d or f levels of Sb form a band edge, spin–orbit coupling mixes them, which can brighten a weak or forbidden transition, though not one that parity forbids, and can shrink the spread between polarisations.", "The remaining notes are on the crystal's structure and ground state.", "The ground state's two gaps alone don't show whether spin–orbit coupling has inverted the bands.", "With spin–orbit coupling a gap in r²SCAN+rVV10 is usually too narrow, unless the bands are inverted, so it needn't be nearer the real one than the gap without."], "caution": "Some of these results are doubtful; see the notes after them.", "structure": {"cell": {"a": 4.496, "c": 14.719}, "sites": [["Li", "2a", 0, 0, 0], ["Ba", "2c", 0, 0.5, 0.25], ["In", "2b", 0, 0, 0.5], ["Sb", "4f", 0, 0.5, 0.6224]], "relaxed_in": "r²SCAN+rVV10", "starting_structure": "a guess, made by putting other elements into another crystal's structure, and relaxing or resizing it with learned potentials"}, "values": {"refractive_index_at_long_wavelengths": 3.8, "electronic_permittivity": 14.5, "refractive_index_at_589_nm": 4.03, "refractive_index_at_589_nm_by_polarisation": {"across c": 3.83, "along c": 4.58}, "birefringence_at_long_wavelengths": 0.622, "birefringence_at_589_nm": 0.747, "abbe_number": null, "onset_of_direct_absorption_at_1_per_μm_eV": 0.67, "onset_above_band_gap_eV": 0.22, "onset_of_direct_absorption_at_10_per_μm_eV": 1.63, "direct_absorption_at_589_nm_per_μm": 36, "efficiency_of_an_ideal_solar_cell_0.5_μm_thick_by_direct_absorption_percent": 10.8}, "ground_state": {"method": "r²SCAN+rVV10", "program": "dft", "energy_above_hull_meV_per_atom": 0, "magnetic_order": "none"}, "notes_on_the_results": {"notes": ["Every transition is moved up by 0.17 eV, which makes the least direct gap 0.59 eV, as in HSE06. The band gap in HSE06 is 0.45 eV, and without phonons nothing is absorbed between the two.", "The transition across r²SCAN+rVV10's least direct gap, at Γ, is forbidden or nearly so: its Kane energy 2|p|²/m is under 0.01 eV. The first transition at that point whose mean Kane energy is 1 eV or more lies 0.03 eV higher.", "Some polarisation reaches 1 per μm at 0.63 eV, and at 0.95 eV all of them do, a spread of 0.32 eV. By axis, it is first reached at 0.95 eV across c and 0.63 eV along c.", "Up to 8 eV, the mean ε₂, smoothed by 0.1 eV, has peaks of 14 at 2.0 eV and 19 at 3.2 eV.", "Light of 589 nm lies above the direct gap, so the index there is the real part of a complex one, which we haven't tested and which can change fast with the wavelength. The mean index doesn't rise from 656 nm to 486, where it is 4.62 and 4.03, so it has no Abbe number.", "Sunlight (AM1.5G) offers 66.8 mA/cm² above the band gap of 0.45 eV, of which a film 500 nm thick on a mirror, with no reflection at its front, absorbs 58.8 by direct transitions. With only the radiative loss of a perfect absorber with that gap, a film's efficiency would be 10.8%.", "Spin–orbit coupling, which is left out, narrows the least direct gap by 0.11 eV, and may move the onsets by as much. A solar cell's efficiency could be far from this one.", "The onsets share the error of HSE06's gap. In our tests on 27 semiconductors to which it gave under 1 eV, HSE06 missed the measured gap by 0.2 eV on average.", "The remaining notes are on the crystal's structure and ground state.", "An estimate puts this formula's other structure higher. It rests on a stored DFT result in the DFT code's r²SCAN, shifted by a fit to the scale of the DFT code's r²SCAN+rVV10. Only the shift depends on a structure that a learned potential relaxed.", "In r²SCAN+rVV10, a gap as narrow as this crystal's is often half the real one, or less."]}, "run_times": {"this_property": ["HSE06 single point with band energies (5 atoms, 147 k-points, bands at 9 k-points): 26 s on 16 vCPUs (Intel Xeon).", "r²SCAN+rVV10 single point with independent-particle optics (5 atoms, 243 k-points, 60 bands, k·p interpolation between the k-points): 30 s on 4 vCPUs (Intel Xeon).", "r²SCAN+rVV10 single point with independent-particle optics (5 atoms, 243 k-points, 1 k-point for the optics, 13 empty bands): 20 s on 4 vCPUs (Intel Xeon).", "Together these used 10 vCPU-minutes."]}}